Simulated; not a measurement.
{"formula": "ZrTi2Ni3PdAs4", "space_group": "Pm", "property": "Bader charges", "method": {"name": "r²SCAN, with Bader's analysis of the density", "program": "our DFT code", "known_error": "In our tests on over 100 crystals, our DFT code's and VASP's mean charges of an element differed by 0.01 e in the median, and by about 0.3 e at most, in perchlorates, where our DFT code's match a calculation with all the electrons."}, "notes": ["Sites are numbered by element in the order of the structure's list, and are given only where an element's atoms differ by 0.05 e or more.", "A Bader charge is not an oxidation state: in a salt it's usually smaller, and in an alloy it also counts how the atoms share the space.", "Our own script averages the atoms' charges, and gives any maximum of the density on a bond between two like atoms of a non-metal or metalloid to those atoms.", "Electrons between the atoms, as in an electride, count as an atom's unless the density has a maximum there."], "structure": {"cell": {"a": 6.327, "b": 3.746, "c": 7.279, "beta": 90.7}, "sites": [["Zr", "1a", 0, 0, 0], ["Ti", "1a", 0.4994, 0, 0.1425], ["Ti", "1b", 0.5583, 0.5, 0.5029], ["Ni", "1a", 0.8852, 0, 0.3757], ["Ni", "1b", 0.1699, 0.5, 0.2682], ["Ni", "1b", 0.6772, 0.5, 0.88], ["Pd", "1a", 0.4058, 0, 0.755], ["As", "1a", 0.2657, 0, 0.437], ["As", "1a", 0.7992, 0, 0.6838], ["As", "1b", 0.2964, 0.5, 0.9594], ["As", "1b", 0.7829, 0.5, 0.2023]], "relaxed_in": "r²SCAN", "starting_structure": "a calculated one from the Open Quantum Materials Database"}, "values": {"mean_charges_e": {"Zr": 1.63, "Ti": 1.44, "Ni": -0.14, "Pd": -0.46, "As": -0.91}, "charges_of_unlike_sites_e": {"Ti1": 1.4, "Ti2": 1.48, "Ni1": -0.09, "Ni2": -0.14, "Ni3": -0.18, "As1": -0.8, "As2": -0.71, "As3": -0.96, "As4": -1.18}, "mean_basin_volumes_Å3": {"Zr": 13.5, "Ti": 10.4, "Ni": 13.0, "Pd": 17.9, "As": 20.3}}, "ground_state": {"method": "r²SCAN", "program": "our DFT code", "energy_above_hull_meV_per_atom": 49, "magnetic_order": "none"}, "run_times": {"this_property": ["Our DFT code, r²SCAN single point with Bader charges (11 atoms, 512 k-points): 52 s on 16 vCPUs (Intel Xeon)."]}}